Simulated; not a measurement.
{"formula": "NiPtCuAl", "space_group": "F-43m", "property": "orbital make-up of the electronic states", "method": {"name": "r²SCAN, with Löwdin's projections of the states", "program": "our DFT code", "known_error": "In our tests on 61 crystals, our DFT code and VASP agreed within 0.05 eV on a centre and 1 point on a share nine times in ten, but another choice of orbitals often changes a share by 10 to 60% of itself, and typically moves a centre by 0.1 eV, or by 0.3 for an early metal's d and 0.7 for a metal's p."}, "notes": ["Our DFT code projects the states on free atoms' orbitals, made orthogonal by Löwdin's method, and our own script averages over energy, so counts and shares are approximate.", "A shell's centre is the mean energy of the middle 80% of its filled states, over all its element's atoms, and its marks are the means around their 10% and 90% points. Its count includes its share of the bonds, so a formally empty shell has one too.", "Energies are from the Fermi level, and states are counted down to −12 eV, or −17 for Al 3p. A shell may have gaps between its marks, so its centre is a mean and needn't be a level. Weight in a distant band can pull a mark far out, and the centre too.", "Densities of states are of both spins, and are converged to about 5%, except beside narrow peaks and in dips. Those at the Fermi level are averaged over about 0.1 eV, so beside a steep edge they take in its tail.", "The rest of the states lies in shells that aren't named, such as most elements' outer s, or in no orbital, as between the atoms. Most metals' empty p shells aren't projected on, so their neighbours' counts and shares take in part of that weight.", "These states are calculated without spin–orbit coupling, which would split Pt 5d."], "caution": "The crystal's structure or ground state is in some doubt; see the notes after the results.", "values": {"filled_shells": {"Ni 3d": {"electrons_per_atom": 9.0, "centre_eV": -1.81, "lower_mark_eV": -3.7, "upper_mark_eV": -0.9}, "Pt 5d": {"electrons_per_atom": 9.1, "centre_eV": -4.26, "lower_mark_eV": -6.1, "upper_mark_eV": -1.6}, "Cu 3d": {"electrons_per_atom": 9.7, "centre_eV": -2.91, "lower_mark_eV": -4.8, "upper_mark_eV": -1.5}, "Al 3p": {"electrons_per_atom": 2.5, "centre_eV": -4.5, "lower_mark_eV": -7.6, "upper_mark_eV": -1.2}}, "states_at_the_fermi_level_per_eV_per_atom": 0.48, "mean_states_per_eV_per_atom_in_ranges_from_the_fermi_level": {"−1.5 to 0 eV": 0.98, "−0.3 to 0 eV": 0.4, "0 to 0.3 eV": 0.46, "0 to 1.5 eV": 0.34}, "shares_at_the_fermi_level_percent": {"Ni 3d": 43, "Al 3p": 18, "Pt 5d": 17, "Cu 3d": 6, "the rest": 16}, "states_at_the_fermi_level_per_eV_per_atom_of_its_element": {"Ni 3d": 0.83, "Pt 5d": 0.33, "Cu 3d": 0.11, "Al 3p": 0.35}}, "structure": {"cell": {"a": 5.869}, "sites": [["Ni", "4a", 0, 0, 0], ["Pt", "4b", 0.5, 0.5, 0.5], ["Cu", "4c", 0.25, 0.25, 0.25], ["Al", "4d", 0.75, 0.75, 0.75]], "relaxed_in": "r²SCAN", "starting_structure": "a calculated one from the Open Quantum Materials Database"}, "ground_state": {"method": "r²SCAN", "program": "our DFT code", "energy_above_hull_meV_per_atom": 33, "magnetic_order": "ferromagnetic", "kind_of_order_is_decided_in_this_method": false}, "notes_on_the_results": {"notes": ["Within 1.5 eV of the Fermi level the density of states, per eV and atom and averaged over about 0.1 eV, is highest (2.26) at −1.15 eV. It stays above half of that from −1.58 to −0.93 eV, which reaches beyond those 1.5 eV. Within 1.5 eV of the Fermi level it is lowest (0.25) at the upper end of that range.", "The remaining notes are on the crystal's structure and ground state.", "The magnetic order is undecided, since the lowest states are too close to rank with confidence. DFT often gives a metal weak moments that the real one lacks, so this one's may not be real."]}, "run_times": {"this_property": ["Our DFT code, r²SCAN single point with density of states, 2 runs (4 atoms, 19×19×19 k-mesh for the density of states, spin-polarised): 46 s (11×11×11 k-mesh) and 83 s (16×16×16 k-mesh) on 4 vCPUs (AMD EPYC)."]}}